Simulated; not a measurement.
{"formula": "ZnO", "space_group": "P6_3mc", "property": "a first look at the phonon spectrum and its stability", "method": {"name": "harmonic phonons in a learned potential, starting from the crystal as relaxed in r²SCAN", "program": "the learned potential PET-MAD", "settings": {"potential": "PET-MAD"}, "run_in": "PET-MAD", "by_quantity": ["standard entropy: PET-MAD, harmonic, on a structure that the potential relaxed and DFT didn't, at 298 K", "heat capacity: PET-MAD, harmonic, at constant volume, on a structure that the potential relaxed and DFT didn't, at 298 K", "highest phonon at Γ without LO–TO splitting: PET-MAD, harmonic, on a structure that the potential relaxed and DFT didn't"], "in_general": "The potential, and not DFT, relaxes the crystal. Force constants come from moving each atom in a supercell. A potential has no electric fields or spins, so the LO–TO splitting is missing. In PET-MAD, 14 of 217 non-magnetic crystals known at room temperature have imaginary modes, and nine in ten of the stable ones' entropies lie within 8% of measured ones (CRC Handbook; Robie and Hemingway, 1995). The potential gives the forces, and no DFT is run. Our own scripts relax the crystal, and find the force constants and frequencies at the calculated wavevectors. phonopy interpolates, and the scripts sum over its modes."}, "notes": ["Harmonic phonons in the learned potential PET-MAD, which learned r²SCAN, from moving each atom in a supercell at least 12 Å across. The potential itself relaxed the crystal, to 11.80 Å³ per atom, and every value here is for that structure, which DFT didn't relax. The potential has no electric fields, so a polar insulator's LO–TO splitting is missing, and the top of its spectrum may be too low.", "Dispersion: every mode's frequency in cm⁻¹ along three lines from Γ, in the reciprocal axes of the conventional cell, up to the wave that doubles the primitive cell. A point with * is interpolated."], "structure": {"cell": {"a": 3.236, "c": 5.21}, "sites": [["Zn", "2b", "1/3", "2/3", 0], ["O", "2b", "1/3", "2/3", 0.3798]], "relaxed_in": "r²SCAN", "starting_structure": "a measured one from the Crystallography Open Database"}, "values": {"has_no_imaginary_phonon_by_a_learned_potential": true, "lowest_optical_phonon_at_Γ_(negative_if_imaginary)_by_a_learned_potential_in_cm⁻¹": 92, "highest_phonon_at_Γ_without_the_LO_shift_by_a_learned_potential_in_cm⁻¹": 545, "lowest_phonon_among_the_waves_that_double_the_cell_(negative_if_imaginary)_by_a_learned_potential_in_cm⁻¹": 70, "most_imaginary_phonon_(negative_or_0_if_there_is_none)_by_a_learned_potential_in_cm⁻¹": 0, "top_of_the_phonon_spectrum_by_a_learned_potential_in_cm⁻¹": 576, "mean_phonon_frequency_by_a_learned_potential_in_cm⁻¹": 320, "ratio_of_the_lowest_phonon_gap's_upper_edge_to_its_lower_(1_if_there_is_no_gap)_by_a_learned_potential": 1.39, "zero-point_energy_by_a_learned_potential_in_meV_per_atom": 59.4, "vibrational_entropy_at_298_K_by_a_learned_potential_in_J/(K·mol_of_atoms)": 21.9, "harmonic_heat_capacity_at_298_K_by_a_learned_potential_in_J/(K·mol_of_atoms)": 19.9}, "notes_on_the_results": {"notes": ["Stability: no mode is imaginary at the wavevectors that were calculated, and the interpolation finds none between them, though it can miss a weak instability to a uniform strain.", "At Γ the optical modes are at 92 (×2), 259, 374, 402 (×2), 432 (×2) and 545 cm⁻¹. The whole spectrum's top is 576 cm⁻¹.", "On the zone's boundary, where a wave doubles the cell, the lowest mode at each point is 70 cm⁻¹ at A, 89 cm⁻¹ at M and 112 cm⁻¹ at L. The softest has 83% of its kinetic energy on Zn and 17% on O, and moves the atoms mostly perpendicular to c. Zn moves furthest.", "Branches, with each element's share of their kinetic energy: 6 from 0 to 269 cm⁻¹ (91% Zn); 6 from 374 to 576 cm⁻¹ (91% O). The gap between them is 105 cm⁻¹ wide, and the frequency of its upper edge is 1.39 times that of its lower edge.", "The mean frequency is 320 cm⁻¹. By element it is 187 for Zn and 453 for O. At 298 K the root-mean-square displacement along one axis, averaged over all directions, is 0.086 Å for Zn and 0.083 Å for O.", "The zero-point energy is 59.4 meV per atom, and the vibrational free energy, with it, is 28 meV per atom at 298 K, −67 at 600 K and −249 at 1000 K. At 298 K the entropy is 21.9 and the heat capacity at constant volume 19.9 J/(K·mol of atoms), which is 80% of 3R. These leave out anharmonicity, thermal expansion and any part of the electrons or spins.", "Along (ζ, 0, 0), ζ = 0: 0 (×3), 92 (×2), 259, 374, 402 (×2), 432 (×2), 545; ζ = 1/8*: 35, 36, 89, 97, 125, 253, 380, 409, 440, 454, 472, 540; ζ = 1/4: 67, 76, 118, 162, 170, 245, 399, 420, 460, 494, 526, 561; ζ = 3/8*: 84, 109, 133, 176, 218, 250, 423, 431, 477, 505, 520, 572; ζ = 1/2: 89, 125, 134, 171, 235, 259, 437, 438, 483, 494, 535, 545.", "Along (ζ, ζ, 0), ζ = 0: as above; ζ = 1/6*: 86, 90, 137, 170, 180, 244, 406, 439, 468, 501, 521, 564; ζ = 1/4: 121, 125, 165, 167, 222, 245, 437, 464, 493, 499, 518, 548; ζ = 1/3*: 140, 146 (×2), 170, 236 (×2), 466 (×2), 478, 519 (×2), 524; ζ = 1/2: 89, 125, 134, 171, 235, 259, 437, 438, 483, 494, 535, 545.", "Along (0, 0, ζ), ζ = 0: as above; ζ = 1/8*: 20 (×2), 55, 91 (×2), 252, 403 (×2), 430 (×2), 436, 550; ζ = 1/4: 39 (×2), 87 (×2), 100, 240, 406 (×2), 427 (×2), 530, 549; ζ = 3/8*: 56 (×2), 80 (×2), 141, 220, 411 (×2), 422 (×2), 542, 566; ζ = 1/2: 70 (×4), 185 (×2), 416 (×4), 552 (×2)."]}, "run_times": {"this_calculation": ["The learned potential PET-MAD, relaxation, and finite-displacement phonons in a supercell (256 atoms, 24 displacements): 26 s on 4 vCPUs (AMD EPYC).", "phonopy, phonon spectrum and thermal properties from given force constants (4 atoms): 1 s on 4 vCPUs (Intel Xeon).", "phonopy, phonon dispersion from given force constants (4 atoms): 1 s on 4 vCPUs (Intel Xeon).", "Together these used 1.9 vCPU-minutes."]}}